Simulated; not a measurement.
{"series": "CCHNC* → CHC* + CN*, on the clean faces of conductors", "what_changes": "the face", "about": "These values are gathered from the members' own records, and the series may have further members that aren't given here. A pair of members is compared in the methods that have both. The methods disagree on it if two put it in opposite orders, each by more than any stated margin, and it's otherwise too close to tell if one is within that margin. Signs are counted likewise. A percentage is null where the mean size is within the margin. Agreement between methods doesn't show that they're right.", "quantities": [{"quantity": "the reaction's energy, in eV", "methods_and_checks": ["Plane-wave PAW DFT. rev-vdW-DF2 made the structures and vibrations, from starts that learned potentials proposed, and r²SCAN+rVV10, optB88-vdW and RPBE are single points on those structures. optB88-vdW is close kin to rev-vdW-DF2, so their agreement shows little, and RPBE has no dispersion, so it binds large fragments too weakly. A star marks what is adsorbed. Each fragment is alone in its cell on a clean face, where a film that grows is crowded and rough. Energies are electronic, with no zero-point energy unless they say so. Against 9 binding energies of H, O and small molecules on Ru, Rh and Ir, derived from measurements, the mean absolute error was 0.33 eV (29% of the mean size) in rev-vdW-DF2, 0.49 (43%) in r²SCAN+rVV10, 0.33 (29%) in optB88-vdW and 0.29 (25%) in RPBE. In rev-vdW-DF2, all of them were too strong. RPBE's error is mostly that of NH₃ and two alkanes, which it binds too weakly or not at all. In rev-vdW-DF2, 7 differences between them of over 0.2 eV (0.61 on average) were 25% off, and 100% had the right sign. So rev-vdW-DF2 missed our pass mark (0.2 eV and 25%, with differences under 50% off and 85% right in sign). Trends between faces are barely tested. No measured case had a halogen, a precursor or a large ligand, or was on Mo or a compound."], "members": [{"member": "CoSi(100)", "rev-vdW-DF2": 0.42, "r²SCAN+rVV10": 0.27, "optB88-vdW": 0.3, "RPBE": 0.13}, {"member": "Ni(111)", "rev-vdW-DF2": -0.03, "r²SCAN+rVV10": -0.44, "optB88-vdW": 0.02, "RPBE": 0.2}], "agreement": {"margin": 0.05, "all methods but RPBE": {"on_each_member's_sign": {"agree": 1, "disagree": 0, "too_close_to_tell": 1}, "on_each_pair's_order": {"agree": 1, "disagree": 0}}, "all methods": {"on_each_member's_sign": {"agree": 1, "disagree": 1}, "on_each_pair's_order": {"agree": 0, "disagree": 1}}, "r²SCAN+rVV10 against rev-vdW-DF2": {"on_each_member's_sign": {"agree": 1, "disagree": 0, "too_close_to_tell": 1}, "on_each_pair's_order": {"agree": 1, "disagree": 0}, "mean_difference": -0.28, "mean_absolute_difference_as_percent_of_the_mean_size": 124.4, "mean_absolute_difference_in_changes_between_members_as_percent_of_their_mean_size": 57.8}, "optB88-vdW against rev-vdW-DF2": {"on_each_member's_sign": {"agree": 1, "disagree": 0, "too_close_to_tell": 1}, "on_each_pair's_order": {"agree": 1, "disagree": 0}, "mean_difference": -0.035, "mean_absolute_difference_as_percent_of_the_mean_size": 37.8, "mean_absolute_difference_in_changes_between_members_as_percent_of_their_mean_size": 37.8}, "RPBE against rev-vdW-DF2": {"on_each_member's_sign": {"agree": 1, "disagree": 0, "too_close_to_tell": 1}, "on_each_pair's_order": {"agree": 0, "disagree": 1}, "mean_difference": -0.03, "mean_absolute_difference_as_percent_of_the_mean_size": 115.6, "mean_absolute_difference_in_changes_between_members_as_percent_of_their_mean_size": 115.6}}}, {"quantity": "the barrier, as the rise from the reactants to the highest of them, the top and the products, in eV", "methods_and_checks": ["Plane-wave PAW DFT. rev-vdW-DF2 made the structures and vibrations, from starts that learned potentials proposed, and r²SCAN+rVV10, optB88-vdW and RPBE are single points on those structures. optB88-vdW is close kin to rev-vdW-DF2, so their agreement shows little, and RPBE has no dispersion, so it binds large fragments too weakly. A star marks what is adsorbed. Each fragment is alone in its cell on a clean face, where a film that grows is crowded and rough. Energies are electronic, with no zero-point energy unless they say so. Against 15 barriers of small molecules on Ru, Rh, Ir and NiAl, derived from measurements (three are those of functionals that match molecular beams, one of them RPBE), the mean absolute error was 0.41 eV (46% of the mean size) in rev-vdW-DF2, 0.50 (55%) in r²SCAN+rVV10, 0.35 (39%) in optB88-vdW and 0.16 (18%) in RPBE. On average rev-vdW-DF2 put the 7 from the gas 0.56 eV (77%) too low, the 5 splittings on the surface 0.29 eV (31%) too low and the 3 recombinations 0.28 eV (22%) too high. In rev-vdW-DF2, 29 differences between them of over 0.2 eV (0.87 on average) were 58% off, and 86% had the right sign. So rev-vdW-DF2 missed our pass mark (0.2 eV and 25%, with differences under 50% off and 85% right in sign). RPBE met it. Trends between faces are barely tested. No measured case had a halogen, a precursor or a large ligand, or was on Mo or a silicide."], "members": [{"member": "CoSi(100)", "rev-vdW-DF2": 0.99, "r²SCAN+rVV10": 1.01, "optB88-vdW": 0.9, "RPBE": 0.92}, {"member": "Ni(111)", "rev-vdW-DF2": 1.13, "r²SCAN+rVV10": 0.94, "optB88-vdW": 1.1, "RPBE": 1.25}], "agreement": {"margin": 0.05, "all methods but RPBE": {"on_each_member's_sign": {"agree": 2, "disagree": 0}, "on_each_pair's_order": {"agree": 0, "disagree": 1}}, "all methods": {"on_each_member's_sign": {"agree": 2, "disagree": 0}, "on_each_pair's_order": {"agree": 0, "disagree": 1}}, "r²SCAN+rVV10 against rev-vdW-DF2": {"on_each_member's_sign": {"agree": 2, "disagree": 0}, "on_each_pair's_order": {"agree": 0, "disagree": 1}, "mean_difference": -0.085, "mean_absolute_difference_as_percent_of_the_mean_size": 9.9, "mean_absolute_difference_in_changes_between_members_as_percent_of_their_mean_size": 150.0}, "optB88-vdW against rev-vdW-DF2": {"on_each_member's_sign": {"agree": 2, "disagree": 0}, "on_each_pair's_order": {"agree": 1, "disagree": 0}, "mean_difference": -0.06, "mean_absolute_difference_as_percent_of_the_mean_size": 5.7, "mean_absolute_difference_in_changes_between_members_as_percent_of_their_mean_size": 42.9}, "RPBE against rev-vdW-DF2": {"on_each_member's_sign": {"agree": 2, "disagree": 0}, "on_each_pair's_order": {"agree": 1, "disagree": 0}, "mean_difference": 0.025, "mean_absolute_difference_as_percent_of_the_mean_size": 9.0, "mean_absolute_difference_in_changes_between_members_as_percent_of_their_mean_size": 135.7}}}]}